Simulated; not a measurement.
{"formula": "Pt6Ga8Ge", "space_group": "R-3", "property": "orbital make-up of the electronic states", "method": {"name": "r²SCAN, with Löwdin's projections of the states", "program": "our DFT code", "known_error": "In our tests on 61 crystals, our DFT code and VASP agreed within 0.05 eV on a centre and 1 point on a share nine times in ten, but another choice of orbitals often changes a share by 10 to 60% of itself, and typically moves a centre by 0.1 eV, or by 0.3 for an early metal's d and 0.7 for a metal's p."}, "notes": ["Our DFT code projects the states on free atoms' orbitals, made orthogonal by Löwdin's method, and our own script averages over energy, so counts and shares are approximate.", "A shell's centre is the mean energy of the middle 80% of its filled states, over all its element's atoms, and its marks are the means around their 10% and 90% points. Its count includes its share of the bonds, so a formally empty shell has one too.", "Energies are from the Fermi level, and states are counted down to −12 eV, or −17 for Ga 4s, Ga 4p, Ge 4s and Ge 4p. A shell may have gaps between its marks, so its centre is a mean and needn't be a level. Weight in a distant band can pull a mark far out, and the centre too.", "Densities of states are of both spins, and are converged to about 5%, except beside narrow peaks and in dips. Those at the Fermi level are averaged over about 0.1 eV, so beside a steep edge they take in its tail.", "The rest of the states lies in shells that aren't named, such as most elements' outer s, or in no orbital, as between the atoms. Most metals' empty p shells aren't projected on, so their neighbours' counts and shares take in part of that weight.", "These states are calculated without spin–orbit coupling, which would split Pt 5d."], "structure": {"cell": {"a": 7.361, "c": 15.841}, "sites": [["Pt", "18f", 0, 0.3319, 0.9442], ["Ga", "6c", 0, 0, 0.3339], ["Ga", "18f", 0.0024, 0.6627, 0.8809], ["Ge", "3a", 0, 0, 0]], "relaxed_in": "r²SCAN", "starting_structure": "a calculated one from the Alexandria database"}, "values": {"filled_shells": {"Pt 5d": {"electrons_per_atom": 9.0, "centre_eV": -4.2, "lower_mark_eV": -6.5, "upper_mark_eV": -2.3}, "Ga 4s": {"electrons_per_atom": 1.1, "centre_eV": -7.28, "lower_mark_eV": -10.2, "upper_mark_eV": -1.6}, "Ga 4p": {"electrons_per_atom": 2.0, "centre_eV": -4.59, "lower_mark_eV": -9.1, "upper_mark_eV": -1.1}, "Ge 4s": {"electrons_per_atom": 1.5, "centre_eV": -9.14, "lower_mark_eV": -11.8, "upper_mark_eV": -1.5}, "Ge 4p": {"electrons_per_atom": 2.6, "centre_eV": -4.87, "lower_mark_eV": -8.6, "upper_mark_eV": -1.1}}, "states_at_the_fermi_level_per_eV_per_atom": 0.19, "mean_states_per_eV_per_atom_in_ranges_from_the_fermi_level": {"−1.5 to 0 eV": 0.3, "−0.3 to 0 eV": 0.2, "0 to 0.3 eV": 0.18, "0 to 1.5 eV": 0.28}, "shares_at_the_fermi_level_percent": {"Ga 4p": 37, "Pt 5d": 29, "Ga 4s": 18, "Ge 4p": 6, "Ge 4s": 3, "the rest": 7}, "states_at_the_fermi_level_per_eV_per_atom_of_its_element": {"Pt 5d": 0.13, "Ga 4s": 0.064, "Ga 4p": 0.13, "Ge 4s": 0.081, "Ge 4p": 0.18}}, "ground_state": {"method": "r²SCAN", "program": "our DFT code", "energy_above_hull_meV_per_atom": 52, "magnetic_order": "none"}, "notes_on_the_results": {"notes": ["Within 1.5 eV of the Fermi level the density of states, per eV and atom and averaged over about 0.1 eV, is highest (0.48) at the lower end of that range. Within 1.5 eV of the Fermi level it is lowest (0.16) at +0.30 eV."]}, "run_times": {"this_property": ["Our DFT code, r²SCAN single point with density of states (15 atoms, 6×6×6 k-mesh, 11×11×11 k-mesh for the density of states): 43 s on 16 vCPUs (AMD EPYC)."]}}